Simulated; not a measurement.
{"formula": "CaPd9Sb2", "space_group": "P4/mmm", "property": "optical response and colour of a metal", "method": {"name": "r²SCAN", "program": "dft", "known_error": "In our tests on 21 metals, its reflectance near 633 nm missed the measured one by 4 percentage points in the median, but by 19 to 28 in copper, TiN and AuAl₂, and in an earlier test by 38 in VN."}, "notes": ["The spectrum is that of independent particles, without local fields or spin–orbit coupling. The free electrons' damping isn't calculated, but taken as 0.1 eV. The transitions between bands are smeared by 0.1 eV, and their lifetimes, which would smooth peaks and dips, are left out.", "A reflectance is a flat surface's at normal incidence, and the colour is that of its mirror reflection in daylight. They and ε are means over polarisations. The film is free-standing and has that mean ε, and the sunlight is AM1.5G. The sphere is far smaller than the wavelength, and a value for a range is a mean over photon energy.", "The lowest plasmon is taken as the first energy at which ε₁ rises through zero with an ε₂ under 2, or under 5 if that zero is sharp."], "structure": {"cell": {"a": 4.046, "c": 12.092}, "sites": [["Ca", "1a", 0, 0, 0], ["Pd", "1c", 0.5, 0.5, 0], ["Pd", "2e", 0, 0.5, 0.5], ["Pd", "2h", 0.5, 0.5, 0.3399], ["Pd", "4i", 0, 0.5, 0.1755], ["Sb", "2g", 0, 0, 0.3298]], "relaxed_in": "r²SCAN", "starting_structure": "a calculated one from the Alexandria database"}, "values": {"unscreened_plasma_energy_of_free_electrons_eV": 2.87, "least_unscreened_plasma_energy_over_polarisations_eV": 2.81, "polarisation_of_plasmon_and_onset": "none, as they are those of the mean ε", "lowest_plasmon_eV": null, "interband_onset_eV": null, "reflectance_percent": {"450 nm": 60, "550 nm": 61, "633 nm": 61, "650 nm": 62}, "permittivity_at_633_nm": {"ε1": -4.9, "ε2": 26}, "interband_ε2": {"0.5 eV": 50, "0.75 eV": 55, "1 eV": 42, "1.25 eV": 40, "1.5 eV": 39, "2 eV": 25, "3 eV": 12, "5 eV": 6.2}, "plasmonic_quality_−ε1/ε2_at_633_nm": 0.19, "colour_CIELAB": {"L*": 82, "a*": -1, "b*": 1, "C*": 1}, "sunlight_absorbed_by_an_opaque_piece_percent": 38, "daylight_through_a_10_nm_film_percent": 19, "width_of_hyperbolic_range_eV": 0.0, "absorption_of_a_small_sphere_in_water_um2_per_um3": {"400 to 700 nm": 15, "700 to 1350 nm": 3.6}, "mean_interband_ε2_from_800_to_2500_nm": 45}, "ground_state": {"method": "r²SCAN", "program": "dft", "energy_above_hull_meV_per_atom": 39, "magnetic_order": "none"}, "notes_on_the_results": {"notes": ["The free electrons' plasma energy is 2.87 eV (2.9 across c and 2.8 along c). The mean ε₁ first rises through zero at 0.38 eV, but with an ε₂ of 65 that is too damped to count as a plasmon. The mean ε has no plasmon up to 24 eV.", "The mean ε₂ of the transitions between bands is already over 1 at 0.3 eV, the lowest energy that is looked at, so no onset is given.", "At 633 nm, depending on the polarisation, it reflects 63% across c and 59% along c, a contrast of 3 points by the unrounded values.", "The absorption of a small sphere of it in water has no strong, clear peak between 0.5 and 5 eV, but rises to 67 μm² per μm³ by 5 eV. The sphere's plasmon needs ε₁ near −3.5 and a small ε₂.", "From 7.49 eV to 7.81 eV, ε₁ is negative for one polarisation and positive for another, and that is the widest of several such stretches. But to count as hyperbolic it has to be larger in size than ε₂ in both, and no such range is 0.05 eV wide. Within that stretch it comes nearest at 7.57 eV, where ε is −0.12 + 3.5i across c and 0.12 + 3.2i along c."]}, "run_times": {"this_property": ["r²SCAN single point with independent-particle optics (12 atoms, 324 k-points, 162-point k-mesh for the optics, 213 bands, k·p interpolation between the k-points): 2.7 min on 4 vCPUs (AMD EPYC)."]}}